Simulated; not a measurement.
{"formula": "Ta4NiGa", "space_group": "P4/mcc", "property": "orbital make-up of the electronic states", "method": {"name": "r²SCAN, with Löwdin's projections of the states", "program": "our DFT code", "known_error": "In our tests on 61 crystals, our DFT code and VASP agreed within 0.05 eV on a centre and 1 point on a share nine times in ten, but another choice of orbitals often changes a share by 10 to 60% of itself, and typically moves a centre by 0.1 eV, or by 0.3 for an early metal's d and 0.7 for a metal's p."}, "notes": ["Our DFT code projects the states on free atoms' orbitals, made orthogonal by Löwdin's method, and our own script averages over energy, so counts and shares are approximate.", "A shell's centre is the mean energy of the middle 80% of its filled states, over all its element's atoms, and its marks are the means around their 10% and 90% points. Its count includes its share of the bonds, so a formally empty shell has one too.", "Energies are from the Fermi level, and states are counted down to −12 eV, or −17 for Ta 5d, Ga 4s and Ga 4p. A shell may have gaps between its marks, so its centre is a mean and needn't be a level. Weight in a distant band can pull a mark far out, and the centre too.", "Densities of states are of both spins, and are converged to about 5%, except beside narrow peaks and in dips. Those at the Fermi level are averaged over about 0.1 eV, so beside a steep edge they take in its tail.", "The rest of the states lies in shells that aren't named, such as most elements' outer s, or in no orbital, as between the atoms. Most metals' empty p shells aren't projected on, so their neighbours' counts and shares take in part of that weight.", "These states are calculated without spin–orbit coupling, which would split Ta 5d."], "structure": {"cell": {"a": 6.265, "c": 4.939}, "sites": [["Ta", "8m", 0.1467, 0.3337, 0], ["Ni", "2a", 0, 0, 0.25], ["Ga", "2c", 0.5, 0.5, 0.25]], "relaxed_in": "r²SCAN", "starting_structure": "a calculated one from the Alexandria database"}, "values": {"filled_shells": {"Ta 5d": {"electrons_per_atom": 4.0, "centre_eV": -2.21, "lower_mark_eV": -4.8, "upper_mark_eV": -0.6}, "Ni 3d": {"electrons_per_atom": 8.7, "centre_eV": -3.02, "lower_mark_eV": -4.2, "upper_mark_eV": -1.4}, "Ga 4s": {"electrons_per_atom": 1.0, "centre_eV": -7.57, "lower_mark_eV": -10.0, "upper_mark_eV": -2.8}, "Ga 4p": {"electrons_per_atom": 2.6, "centre_eV": -3.47, "lower_mark_eV": -7.5, "upper_mark_eV": -1.0}}, "states_at_the_fermi_level_per_eV_per_atom": 0.5, "mean_states_per_eV_per_atom_in_ranges_from_the_fermi_level": {"−1.5 to 0 eV": 0.92, "−0.3 to 0 eV": 0.45, "0 to 0.3 eV": 0.81, "0 to 1.5 eV": 0.64}, "shares_at_the_fermi_level_percent": {"Ta 5d": 78, "Ni 3d": 10, "Ga 4p": 2, "the rest": 10}, "states_at_the_fermi_level_per_eV_per_atom_of_its_element": {"Ta 5d": 0.59, "Ni 3d": 0.31, "Ga 4s": 0.009, "Ga 4p": 0.057}}, "ground_state": {"method": "r²SCAN", "program": "our DFT code", "energy_above_hull_meV_per_atom": 0, "magnetic_order": "none"}, "notes_on_the_results": {"notes": ["Within 1.5 eV of the Fermi level the density of states, per eV and atom and averaged over about 0.1 eV, is highest (1.43) at −1.25 eV. Within 1.5 eV of the Fermi level it is lowest (0.40) at −0.10 eV."]}, "run_times": {"this_property": ["Our DFT code, r²SCAN single point with density of states (12 atoms, 252 k-points, 1,573-point k-mesh for the density of states): 56 s on 4 vCPUs (Intel Xeon 6975P-C)."]}}